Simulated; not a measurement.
{"material": "Fm-3m NbN(100) on Fm-3m HfN(100)", "family": "joints between two conductors", "design": {"substrate": "HfN", "film": "NbN", "fit": 1}, "method": "One abrupt interface between two stoichiometric slabs in vacuum, at 0 K, with the film strained to the substrate. Indices are on the axes of each space group's standard setting. Each crystal was relaxed beforehand in r²SCAN+rVV10 in VASP. The learned potential PET-MAD ranked its faces and endings, and with D3 chose the arrangement, and but for magnetic metals and some other magnets set the film's thinning and inner displacements and each slab's far face, which DFT holds as they are. r²SCAN+rVV10 in our DFT code (PAW, 480 eV, dipole correction) relaxed up to 6 Å on each side of the interface, and the same atoms of each slab alone, for up to three pairs of endings. The values are those of the pair with the highest work of separation less the cost of its two cuts, which is the potential's less what the bare slabs gain in DFT.", "check_against_measurements": {"summary": "The works were compared with published values for 30 pairs. The 6 pairs of solid elements, whose values rest on estimated surface energies, were 0.27 J/m² off (root mean square), but the 24 of a metal on a carbide, nitride or boride, mostly measured as liquid drops and then raised by 28% (the median by which the solid metals' calculated surface energies exceed their liquids' measured surface tensions), were 1.3 J/m² too high on average, and their differences hardly beat predicting none (1.15 against 1.26 J/m²). The work functions of 41 faces, nearly all of elements, were 0.31 eV off, and 0.11 eV too low on average. Works between other compounds, and the distance, are unchecked. About a fifth of the library was added after this comparison: most of its magnets, ordered alloys and semimetals, every crystal of over 24 atoms, and those with Pr, Nd or a noble gas.", "properties": {"work of separation": {"bar": "missed, with an error in a change of 1.18 J/m², against a bar of 0.45 and 1.44 for predicting no change", "least_change_taken_as_resolved": "1.45 J/m²"}, "contact potential": {"bar": "missed, with an error in a change of 0.41 eV, against a bar of 0.30 and 0.82 for predicting no change", "least_change_taken_as_resolved": "0.45 eV"}}}, "warnings": ["Nothing tests whether the two crystals would react, or whether this interface could be grown. Other faces, endings or oxygen contents can give very different values."], "substrate": {"formula": "HfN", "space_group": "Fm-3m", "lattice_lengths_A": [4.514, 4.514, 4.514], "face": "(100)", "cells_in_the_ending": 1, "outer_planes_before_relaxing": "HfN, HfN at 2.3 Å", "bare_work_function_eV": 2.19}, "film": {"formula": "NbN", "space_group": "Fm-3m", "lattice_lengths_A": [4.404, 4.404, 4.404], "face": "(100)", "cells_in_the_ending": 1, "outer_planes_before_relaxing": "NbN, NbN at 2.2 Å", "note": "The lattice lengths are the unstrained crystal's, and the bare levels the strained film's.", "bare_work_function_eV": 3.2}, "fit": "1 cell of NbN(100) on 1 of HfN(100), with [01-1] along [011], in 10.2 Å² and 24 atoms; the film is strained by +2.5% and +2.5% in the plane and −0.7% along its normal", "values": {"work_of_separation_J_per_m2": 3.94, "shortest_distance_across_A": 2.14, "contact_potential_eV": 1.01}, "standard_errors": {}, "definitions": {"work_of_separation_J_per_m2": "The energy to part the interface into two relaxed slabs, with the film still strained.", "shortest_distance_across_A": "The shortest distance between an atom of the substrate and one of the film.", "contact_potential_eV": "The film's work function less the substrate's, on the bare faces that join."}, "search": ["the learned potential PET-MAD, with D3's dispersion, relaxed 32 placings, and has a work of separation of 3.47 J/m² for this one", "HfN ends, before relaxing and in one cell of its face, in HfN, HfN at 2.3 Å", "NbN ends, before relaxing and in one cell of its face, in NbN, NbN at 2.2 Å"], "other_endings": [], "bonding": "shortest distance across 2.14 Å (N–Hf, the film's atom first); contacts within 1.17 times their covalent radii and 0.7 Å of both atoms' shortest: N–Hf 9.8 per nm² at 2.14 Å, Nb–N 9.8 per nm² at 2.36 Å", "structure": {"cell_A": [[3.192, 0.0, 0.0], [0.0, 3.192, 0.0], [0.0, 0.0, 38.4]], "symbols": "Hf N Hf N Hf N Hf N Hf N Hf N Nb N Nb N Nb N Nb N Nb N Nb N", "substrate_atoms": 12, "positions_from_the_learned_potential_A": [[1.6, 1.6, 7.1], [0.01, 3.19, 6.9], [0.0, 3.19, 9.26], [1.6, 1.6, 9.24], [1.6, 1.6, 11.51], [0.0, 0.0, 11.51], [3.19, 0.0, 13.77], [1.6, 1.6, 13.76], [1.59, 1.6, 16.0], [3.19, 0.01, 16.05], [3.19, 3.19, 18.32], [1.59, 1.6, 18.28], [0.0, 2.78, 31.24], [1.61, 1.18, 31.5], [1.6, 1.18, 29.32], [0.01, 2.78, 29.17], [3.19, 2.77, 27.02], [1.6, 1.17, 27.02], [1.6, 1.56, 24.91], [0.0, 3.15, 24.84], [3.19, 2.89, 22.63], [1.59, 1.29, 22.74], [1.59, 1.66, 20.59], [3.19, 0.06, 20.49]], "relaxed_positions_A": [[1.6, 1.6, 7.1], [0.01, 3.19, 6.9], [0.0, 3.19, 9.26], [1.6, 1.6, 9.24], [1.6, 1.6, 11.51], [0.0, 0.0, 11.51], [3.19, 0.01, 13.79], [1.6, 1.6, 13.72], [1.6, 1.61, 15.97], [3.19, 0.01, 16.06], [3.19, 3.2, 18.32], [1.59, 1.61, 18.26], [-0.0, 2.69, 31.23], [1.6, 1.1, 31.49], [1.6, 1.1, 29.32], [0.0, 2.7, 29.16], [3.19, 2.68, 27.02], [1.59, 1.09, 27.02], [1.6, 1.52, 24.94], [0.0, 3.06, 24.8], [3.19, 2.84, 22.61], [1.6, 1.27, 22.76], [1.59, 1.67, 20.61], [3.19, 0.04, 20.46]], "largest_force_eV_per_A": 0.06}, "run_times": ["structure search with the learned potential PET-MAD and D3 (24 atoms): 65 s on 16 vCPUs (AMD EPYC).", "r²SCAN+rVV10 relaxation of a slab in our DFT code, 3 runs (12 to 24 atoms): 31 to 104 s each on 16 vCPUs (AMD EPYC, Intel Xeon).", "r²SCAN+rVV10 single point of a slab in our DFT code, 3 runs (12 to 24 atoms): 17 to 43 s each on 16 vCPUs (Intel Xeon)."]}